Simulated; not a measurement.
{"formula": "Ba8In2P", "space_group": "C2/m", "property": "electric field gradients and quadrupole couplings", "method": {"name": "r²SCAN", "program": "dft", "known_error": "In our tests on 74 crystals, none a known magnet or with a U, 83 quadrupole couplings lay typically 10% from the measured ones, but small ones can be far off, and in four salts with nearly degenerate d orbitals Fe's Mössbauer splittings were mostly 1.6 to 3 times too large."}, "notes": ["The gradients are for atoms at rest. Vzz is the tensor's principal value of largest size. A coupling is the size of eQVzz/h, for the isotope's tabulated quadrupole moment Q (Stone, IAEA, INDC(NDS)-0833, 2021). A site's number counts its element's sites in the structure's order.", "Spin–orbit coupling is left out, which can move the gradients at and beside In. In our tests it moved some heavy elements' by next to nothing, and Bi's in Bi₂Se₃ by over half.", "The gradients are those of the magnetic state, whose order, uneven filling of the orbitals or slight distortion can give a site a gradient or an asymmetry that the structure's symmetry forbids. Where it makes a site's atoms differ, the largest is given. An NQR line leaves out the hyperfine field of that order, which would split it."], "caution": "Some of these results are doubtful; see the notes after them.", "values": {"sites": {"Ba1": {"Vzz_1e21_V_per_m2": 5.79, "asymmetry": 0.23, "isotope": "137Ba", "quadrupole_coupling_size_MHz": 33.0, "highest_NQR_line_MHz": 16.7}, "Ba2": {"Vzz_1e21_V_per_m2": -10.4, "asymmetry": 0.13, "isotope": "137Ba", "quadrupole_coupling_size_MHz": 59.4, "highest_NQR_line_MHz": 29.8}, "Ba3": {"Vzz_1e21_V_per_m2": -3.34, "asymmetry": 0.55, "isotope": "137Ba", "quadrupole_coupling_size_MHz": 19.1, "highest_NQR_line_MHz": 10.0}, "Ba4": {"Vzz_1e21_V_per_m2": 7.29, "asymmetry": 0.07, "isotope": "137Ba", "quadrupole_coupling_size_MHz": 41.6, "highest_NQR_line_MHz": 20.8}, "In": {"Vzz_1e21_V_per_m2": 12.8, "asymmetry": 0.27, "Vzz_axis": "along b", "isotope": "115In", "quadrupole_coupling_size_MHz": 239, "highest_NQR_line_MHz": 39.6}, "P": {"Vzz_1e21_V_per_m2": -0.6, "asymmetry": 0.93}}}, "structure": {"cell": {"a": 28.531, "b": 4.575, "c": 9.074, "beta": 86.08}, "sites": [["Ba", "4i", 0.1279, 0, 0.4667], ["Ba", "4i", 0.1118, 0, -0.0501], ["Ba", "4i", 0.2609, 0, 0.2246], ["Ba", "4i", 0.4897, 0, 0.7637], ["In", "4i", 0.3354, 0, 0.816], ["P", "2a", 0, 0, 0]], "relaxed_in": "r²SCAN", "starting_structure": "a calculated one from the Alexandria database"}, "ground_state": {"method": "r²SCAN", "program": "dft", "energy_above_hull_meV_per_atom": 53, "magnetic_order": "antiferromagnetic"}, "notes_on_the_results": {"notes": ["By Löwdin's projections, In's p orbital along the axis of Vzz holds 0.63 electrons, and the two across it 0.91 each on average. These counts move charge from anions to cations, so they compare only between sites with like neighbours, and to about 0.03 electron. In our tests such counts followed large changes of a gradient, but not always those of about 10%.", "At Ba1, Ba2, Ba3, Ba4 and P, a coarser mesh of k-points may change the gradient by up to a quarter, or by 0.04 × 10²¹ V/m² where it is small.", "Where the asymmetry is near 1, Vzz's sign and axis say little.", "The remaining notes are on the crystal's structure and ground state.", "The crystal's relaxation moved far from the starting structure.", "DFT often gives a metal weak moments that the real one lacks, so this one's may not be real.", "In its magnetic order, a distortion shifts atoms by up to 0.05 Å, which is averaged out in the structure that is given."]}, "run_times": {"this_property": ["r²SCAN single point with electric field gradients, with its SCF unconverged, 4 runs (22 atoms, spin-polarised): from 5.5 min (90 k-points) to 68 min (196 k-points) on 16 vCPUs, summing to 2.1 h.", "r²SCAN single point with electric field gradients, 2 runs (22 atoms, spin-polarised): 10 min (90 k-points) and 30 min (196 k-points) on 32 vCPUs (Intel Xeon).", "r²SCAN single point, with its SCF unconverged (22 atoms, 90 k-points, spin-polarised): 17 min on 16 vCPUs (Intel Xeon).", "r²SCAN single point (22 atoms, 90 k-points, spin-polarised): 9.9 min on 32 vCPUs (Intel Xeon).", "Together these used 64 vCPU-hours."]}}